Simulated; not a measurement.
{"formula": "Li2Pd(OH)6·2H2O", "space_group": "P2_1/c", "property": "electric field gradients and quadrupole couplings", "method": {"name": "r²SCAN+rVV10", "program": "dft", "known_error": "In our tests on 74 crystals, 83 quadrupole couplings of various elements lay typically 10% from the measured ones, and within 25% four times in five, though small ones can be far off."}, "notes": ["The gradients are for atoms at rest. Vzz is the tensor's principal value of largest size. A coupling is the size of eQVzz/h, for the isotope's tabulated quadrupole moment Q (Stone, IAEA, INDC(NDS)-0833, 2021). A site's number counts its element's sites in the structure's order.", "Our tests had no ²H. Where water or a CH₃, NH₃ or NH₄ group turns, a measured coupling is an average, and can be far smaller.", "The remaining notes are on the crystal's structure and ground state.", "In our tests on compounds of Rh, Ir, Pd, Pt or Au with oxygen or a halogen, the gap in r²SCAN+rVV10 was typically 30 to 50% narrower than HSE06's, which may itself be too wide."], "caution": "Some of these results are doubtful; see the notes after them.", "structure": {"cell": {"a": 5.887, "b": 10.23, "c": 5.875, "beta": 117.98}, "sites": [["Li", "4e", 0.3233, 0.061, 0.6549], ["Pd", "2a", 0, 0, 0], ["O", "4e", 0.0881, 0.1176, 0.7804], ["O", "4e", 0.2004, 0.1159, 0.3033], ["O", "4e", 0.3219, 0.6029, 0.6063], ["O", "4e", 0.3505, 0.6324, 0.1828], ["H", "4e", 0.0732, 0.6207, 0.8815], ["H", "4e", 0.1268, 0.2043, 0.2752], ["H", "4e", 0.288, 0.6934, 0.6361], ["H", "4e", 0.3542, 0.6253, 0.3552], ["H", "4e", 0.4694, 0.1333, 0.2938]], "relaxed_in": "r²SCAN+rVV10", "starting_structure": "a guess, made by putting other elements into another crystal's structure, and relaxing or resizing it with learned potentials"}, "values": {"sites": {"Li": {"Vzz_1e21_V_per_m2": 0.123, "asymmetry": 0.13, "Vzz_axis": "at 77° to its shortest bond (to O)", "isotope": "7Li", "quadrupole_coupling_size_MHz": 0.119, "highest_NQR_line_MHz": 0.06}, "Pd": {"Vzz_1e21_V_per_m2": null}, "O1": {"Vzz_1e21_V_per_m2": -12.9, "asymmetry": 0.56, "isotope": "17O", "quadrupole_coupling_size_MHz": 8.01, "highest_NQR_line_MHz": 2.28}, "O2": {"Vzz_1e21_V_per_m2": -12.3, "asymmetry": 0.75, "isotope": "17O", "quadrupole_coupling_size_MHz": 7.6, "highest_NQR_line_MHz": 2.1}, "O3": {"Vzz_1e21_V_per_m2": -12.2, "asymmetry": 0.66, "isotope": "17O", "quadrupole_coupling_size_MHz": 7.53, "highest_NQR_line_MHz": 2.11}, "O4": {"Vzz_1e21_V_per_m2": -10.2, "asymmetry": 0.96, "isotope": "17O", "quadrupole_coupling_size_MHz": 6.31, "highest_NQR_line_MHz": 1.68}, "H1": {"Vzz_1e21_V_per_m2": 3.46, "asymmetry": 0.1, "isotope": "2H", "quadrupole_coupling_size_MHz": 0.239, "highest_NQR_line_MHz": 0.185}, "H2": {"Vzz_1e21_V_per_m2": 3.48, "asymmetry": 0.08, "isotope": "2H", "quadrupole_coupling_size_MHz": 0.24, "highest_NQR_line_MHz": 0.185}, "H3": {"Vzz_1e21_V_per_m2": 3.52, "asymmetry": 0.08, "isotope": "2H", "quadrupole_coupling_size_MHz": 0.243, "highest_NQR_line_MHz": 0.187}, "H4": {"Vzz_1e21_V_per_m2": 2.5, "asymmetry": 0.08, "isotope": "2H", "quadrupole_coupling_size_MHz": 0.173, "highest_NQR_line_MHz": 0.133}, "H5": {"Vzz_1e21_V_per_m2": 2.57, "asymmetry": 0.08, "isotope": "2H", "quadrupole_coupling_size_MHz": 0.178, "highest_NQR_line_MHz": 0.137}}}, "ground_state": {"method": "r²SCAN+rVV10", "program": "dft", "energy_above_hull_meV_per_atom": 0, "magnetic_order": "none"}, "notes_on_the_results": {"notes": ["In 10²¹ V/m², Vzz comes out as −2.3 (asymmetry 0.58) at Pd. That isn't given as a value, since it's what is left of large parts that cancel, on which our codes have disagreed.", "Among the atoms of Li, Vzz lies along 2 different directions.", "Where the asymmetry is near 1, Vzz's sign and axis say little."]}, "run_times": {"this_property": ["r²SCAN+rVV10 single point with electric field gradients (42 atoms, 132 k-points): 18 s on 16 vCPUs (Intel Xeon)."]}}